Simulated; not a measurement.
{"formula": "Sr2ZrPt4Ga3", "space_group": "P-4m2", "property": "optical response and colour of a metal", "method": {"name": "r²SCAN", "program": "dft", "known_error": "In our tests on 21 metals, its reflectance near 633 nm missed the measured one by 4 percentage points in the median, but by 19 to 28 in copper, TiN and AuAl₂, and in an earlier test by 38 in VN."}, "notes": ["The spectrum is that of independent particles, without local fields or spin–orbit coupling. The free electrons' damping isn't calculated, but taken as 0.1 eV. The transitions between bands are smeared by 0.1 eV, and their lifetimes, which would smooth peaks and dips, are left out.", "A reflectance is a flat surface's at normal incidence, and the colour is that of its mirror reflection in daylight. They and ε are means over polarisations. The film is free-standing and has that mean ε, and the sunlight is AM1.5G. The sphere is far smaller than the wavelength, and a value for a range is a mean over photon energy.", "The lowest plasmon is taken as the first energy at which ε₁ rises through zero with an ε₂ under 2, or under 5 if that zero is sharp. The strongest peak of energy loss can lie far higher. Over 8 eV ε₁ often grazes zero, so the plasmon can be many eV wide, and another zero could have counted. Its energy hasn't been tested against measurement."], "structure": {"cell": {"a": 4.294, "c": 11.084}, "sites": [["Sr", "2g", 0, 0.5, 0.265], ["Zr", "1a", 0, 0, 0], ["Pt", "1c", 0.5, 0.5, 0.5], ["Pt", "1d", 0, 0, 0.5], ["Pt", "2g", 0, 0.5, 0.8538], ["Ga", "1b", 0.5, 0.5, 0], ["Ga", "2g", 0, 0.5, 0.6231]], "relaxed_in": "r²SCAN", "starting_structure": "a calculated one from the Alexandria database"}, "values": {"unscreened_plasma_energy_of_free_electrons_eV": 3.06, "least_unscreened_plasma_energy_over_polarisations_eV": 1.55, "polarisation_of_plasmon_and_onset": "across c", "lowest_plasmon_eV": 13.21, "interband_onset_eV": null, "reflectance_percent": {"450 nm": 49, "550 nm": 50, "633 nm": 52, "650 nm": 55}, "permittivity_at_633_nm": {"ε1": -5.8, "ε2": 13}, "interband_ε2": {"0.5 eV": 49, "0.75 eV": 48, "1 eV": 32, "1.25 eV": 26, "1.5 eV": 31, "2 eV": 12, "3 eV": 9.2, "5 eV": 6.9}, "plasmonic_quality_−ε1/ε2_at_633_nm": 0.45, "colour_CIELAB": {"L*": 76, "a*": 2, "b*": 1, "C*": 2}, "sunlight_absorbed_by_an_opaque_piece_percent": 43, "daylight_through_a_10_nm_film_percent": 35, "width_of_hyperbolic_range_eV": 0.0, "absorption_of_a_small_sphere_in_water_um2_per_um3": {"400 to 700 nm": 21, "700 to 1350 nm": 6.1}, "mean_interband_ε2_from_800_to_2500_nm": 36}, "ground_state": {"method": "r²SCAN", "program": "dft", "energy_above_hull_meV_per_atom": 46, "magnetic_order": "none"}, "notes_on_the_results": {"notes": ["The free electrons' plasma energy is 3.06 eV (3.6 across c and 1.5 along c). The plasmon is given for light polarised across c, where the crystal conducts best. That polarisation's ε₁ first rises through zero at 1.98 eV, but with an ε₂ of 9.3 that is too damped to count as a plasmon. The lowest zero that is sharp, or has little loss, is the plasmon at 13.21 eV.", "For light polarised across c, the ε₂ of the transitions between bands is already over 1 at 0.3 eV, the lowest energy that is looked at, so no onset is given. A clear window, in which it stays under 1 just above the plasmon, is looked for only where the plasmon lies under 5 eV.", "At 633 nm, by axis, ε is −0.66 + 9.4i across c and −16 + 20i along c. Depending on the polarisation, it reflects 43% across c and 72% along c, a contrast of 29 points.", "The absorption of a small sphere of it in water has no strong, clear peak between 0.5 and 5 eV, but rises to 62 μm² per μm³ by 5 eV. The sphere's plasmon needs ε₁ near −3.5 and a small ε₂.", "From 0.3 eV, the lowest energy that is looked at, to 1.50 eV, ε₁ is negative for one polarisation and positive for another, and that is the widest of several such stretches. But to count as hyperbolic it has to be larger in size than ε₂ in both, and no such range is 0.05 eV wide. Within that stretch it comes nearest at 0.44 eV, where ε is −68 + 81i across c and 38 + 42i along c."]}, "run_times": {"this_property": ["r²SCAN single point with independent-particle optics (10 atoms, 294 k-points, 147-point k-mesh for the optics, 170 bands, k·p interpolation between the k-points): 98 s on 4 vCPUs (AMD EPYC)."]}}